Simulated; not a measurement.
{"series": "Core levels after adsorption of aldehydes and ketones on amorphous Al₂O₃ with 7.2 OH per nm²", "what_changes": "the groups on the carbonyl", "about": "These values are gathered from the members' own records, and the series may have further members that aren't given here. A pair of members is compared in the methods that have both. The methods disagree on it if two put it in opposite orders, each by more than any stated margin, and it's otherwise too close to tell if one is within that margin. Signs are counted likewise. A percentage is null where the mean size is within the margin. Agreement between methods doesn't show that they're right.", "quantities": [{"quantity": "O 1s binding energy from the clean face's vacuum level, in eV", "methods_and_checks": ["Plane-wave PAW DFT in VASP 6.6.1, as the difference of total energies with and without a core hole, corrected on a surface for the hole's periodic images. Each functional takes the same structure, which r²SCAN+rVV10 in our DFT code relaxed, mostly from a learned potential's proposal. Each element's binding energies are tied to one measured line, so the functionals' agreement on their size shows little, and it's their changes between members that test them. The runs have a frozen core, and on our test molecules r²SCAN's 2p shifts of Al, Si, P and S were on average 6 to 7% larger than all-electron PySCF's, by up to 0.6 eV, and some metals' were off by as large a share or more. A small shift whose initial- and final-state parts nearly cancel can be off by a larger one. A member with unlike atoms of an element gives the sort that its note names. Unless the quantity names an element, that atom can be of another element from one member to the next, as the one that binds comes first. Outside metals each face has its own zero, its vacuum level, so a change of binding energy between faces includes that of their potentials, and spectra wouldn't show it as it stands. Members can differ in their site and coverage, and their own records have the known errors."], "members": [{"member": "HCHO", "note": "1s of O in HCHO, bonded to C, and to Al of the surface; its own record has a doubt. Its energy was slow to settle, probably as electrons drifted into a level that the hole pulls down, so every functional's value may include some or all of that transfer. Its values, but for PBEsol's, are from a second start, which stops sooner, with less transfer of electrons, and where a transfer is real the first may be the better.", "PBEsol": 539.21}, {"member": "MeCHO", "note": "1s of O in MeCHO, bonded to C, and to Al of the surface; its own record has a doubt. Its energy was slow to settle, probably as electrons drifted into a level that the hole pulls down, so every functional's value may include some or all of that transfer. Its values, but for PBEsol's, are from a second start, which stops sooner, with less transfer of electrons, and where a transfer is real the first may be the better.", "HSE06": 538.95, "PBEsol": 538.74}, {"member": "acetone", "note": "1s of O in acetone, bonded to C, and to Al of the surface; its own record has a doubt. Its energy was slow to settle, probably as electrons drifted into a level that the hole pulls down, so every functional's value may include some or all of that transfer. Its values, but for PBEsol's, are from a second start, which stops sooner, with less transfer of electrons, and where a transfer is real the first may be the better.", "HSE06": 538.7, "PBEsol": 538.52}, {"member": "butanal", "note": "1s of O in butanal, bonded to C, and to Al of the surface; its own record has a doubt. Its energy was slow to settle, probably as electrons drifted into a level that the hole pulls down, so every functional's value may include some or all of that transfer. Its values, but for PBEsol's, are from a second start, which stops sooner, with less transfer of electrons, and where a transfer is real the first may be the better.", "HSE06": 538.8, "PBEsol": 538.67}, {"member": "benzaldehyde", "note": "1s of O in benzaldehyde, bonded to C, and to Al of the surface; its own record has a doubt; its sort is unchecked against measurements. Its energy was slow to settle, probably as electrons drifted into a level that the hole pulls down, so every functional's value may include some or all of that transfer. Its values, but for PBEsol's, are from a second start, which stops sooner, with less transfer of electrons, and where a transfer is real the first may be the better.", "HSE06": 538.01, "PBEsol": 537.92}]}, {"quantity": "shift of the named atom's line from the free molecule's, in eV", "methods_and_checks": ["Plane-wave PAW DFT in VASP 6.6.1, as the difference of total energies with and without a core hole, corrected on a surface for the hole's periodic images. Each functional takes the same structure, which r²SCAN+rVV10 in our DFT code relaxed, mostly from a learned potential's proposal. Each element's binding energies are tied to one measured line, so the functionals' agreement on their size shows little, and it's their changes between members that test them. The runs have a frozen core, and on our test molecules r²SCAN's 2p shifts of Al, Si, P and S were on average 6 to 7% larger than all-electron PySCF's, by up to 0.6 eV, and some metals' were off by as large a share or more. A small shift whose initial- and final-state parts nearly cancel can be off by a larger one. A member with unlike atoms of an element gives the sort that its note names. Unless the quantity names an element, that atom can be of another element from one member to the next, as the one that binds comes first. Outside metals each face has its own zero, its vacuum level, so a change of binding energy between faces includes that of their potentials, and spectra wouldn't show it as it stands. Members can differ in their site and coverage, and their own records have the known errors."], "members": [{"member": "HCHO", "note": "1s of O in HCHO, bonded to C, and to Al of the surface; counted from free HCHO's O bonded to C; its own record has a doubt. Its energy was slow to settle, probably as electrons drifted into a level that the hole pulls down, so every functional's value may include some or all of that transfer. Its values, but for PBEsol's, are from a second start, which stops sooner, with less transfer of electrons, and where a transfer is real the first may be the better."}, {"member": "MeCHO", "note": "1s of O in MeCHO, bonded to C, and to Al of the surface; counted from free MeCHO's O bonded to C; its own record has a doubt. Its energy was slow to settle, probably as electrons drifted into a level that the hole pulls down, so every functional's value may include some or all of that transfer. Its values, but for PBEsol's, are from a second start, which stops sooner, with less transfer of electrons, and where a transfer is real the first may be the better.", "HSE06": 0.49, "PBEsol": 0.18}, {"member": "acetone", "note": "1s of O in acetone, bonded to C, and to Al of the surface; counted from free acetone's O bonded to C; its own record has a doubt. Its energy was slow to settle, probably as electrons drifted into a level that the hole pulls down, so every functional's value may include some or all of that transfer. Its values, but for PBEsol's, are from a second start, which stops sooner, with less transfer of electrons, and where a transfer is real the first may be the better.", "HSE06": 0.9, "PBEsol": 0.64}, {"member": "butanal", "note": "1s of O in butanal, bonded to C, and to Al of the surface; counted from free butanal's O bonded to C; its own record has a doubt. Its energy was slow to settle, probably as electrons drifted into a level that the hole pulls down, so every functional's value may include some or all of that transfer. Its values, but for PBEsol's, are from a second start, which stops sooner, with less transfer of electrons, and where a transfer is real the first may be the better.", "HSE06": 0.6, "PBEsol": 0.38}, {"member": "benzaldehyde", "note": "1s of O in benzaldehyde, bonded to C, and to Al of the surface; counted from free benzaldehyde's O bonded to C; its own record has a doubt; its sort is unchecked against measurements. Its energy was slow to settle, probably as electrons drifted into a level that the hole pulls down, so every functional's value may include some or all of that transfer. Its values, but for PBEsol's, are from a second start, which stops sooner, with less transfer of electrons, and where a transfer is real the first may be the better.", "HSE06": 0.61, "PBEsol": 0.43}]}, {"quantity": "shift from the substrate's own line, of a surface atom that the species has changed, in eV", "methods_and_checks": ["Plane-wave PAW DFT in VASP 6.6.1, as the difference of total energies with and without a core hole, corrected on a surface for the hole's periodic images. Each functional takes the same structure, which r²SCAN+rVV10 in our DFT code relaxed, mostly from a learned potential's proposal. Each element's binding energies are tied to one measured line, so the functionals' agreement on their size shows little, and it's their changes between members that test them. The runs have a frozen core, and on our test molecules r²SCAN's 2p shifts of Al, Si, P and S were on average 6 to 7% larger than all-electron PySCF's, by up to 0.6 eV, and some metals' were off by as large a share or more. A small shift whose initial- and final-state parts nearly cancel can be off by a larger one. A member with unlike atoms of an element gives the sort that its note names. Unless the quantity names an element, that atom can be of another element from one member to the next, as the one that binds comes first. Outside metals each face has its own zero, its vacuum level, so a change of binding energy between faces includes that of their potentials, and spectra wouldn't show it as it stands. Members can differ in their site and coverage, and their own records have the known errors."], "members": [{"member": "HCHO", "note": "2p3/2 of surface Al bonded to 5 O, and to O of the species", "r²SCAN": 0.74, "HSE06": 0.75, "PBEsol": 0.7}, {"member": "MeCHO", "note": "2p3/2 of surface Al bonded to 5 O, and to O of the species", "r²SCAN": 0.68, "HSE06": 0.69, "PBEsol": 0.64}, {"member": "acetone", "note": "2p3/2 of surface Al bonded to 5 O, and to O of the species", "r²SCAN": 0.69, "HSE06": 0.71, "PBEsol": 0.65}, {"member": "butanal", "note": "2p3/2 of surface Al bonded to 5 O, and to O of the species", "r²SCAN": 0.64, "HSE06": 0.65, "PBEsol": 0.6}, {"member": "benzaldehyde", "note": "2p3/2 of surface Al bonded to 5 O, and to O of the species; its sort is unchecked against measurements", "r²SCAN": 0.8, "HSE06": 0.81, "PBEsol": 0.76}], "agreement": {"margin": 0.1, "all methods": {"on_each_member's_sign": {"agree": 5, "disagree": 0}, "on_each_pair's_order": {"agree": 2, "disagree": 0, "too_close_to_tell": 8}}, "HSE06 against r²SCAN": {"on_each_member's_sign": {"agree": 5, "disagree": 0}, "on_each_pair's_order": {"agree": 2, "disagree": 0, "too_close_to_tell": 8}, "mean_difference": 0.012, "mean_absolute_difference_as_percent_of_the_mean_size": 1.7, "mean_absolute_difference_in_changes_between_members_as_percent_of_their_mean_size": null}, "PBEsol against r²SCAN": {"on_each_member's_sign": {"agree": 5, "disagree": 0}, "on_each_pair's_order": {"agree": 3, "disagree": 0, "too_close_to_tell": 7}, "mean_difference": -0.04, "mean_absolute_difference_as_percent_of_the_mean_size": 5.6, "mean_absolute_difference_in_changes_between_members_as_percent_of_their_mean_size": null}}}]}